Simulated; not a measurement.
{"formula": "K3Ag2CdCl9", "space_group": "P-3m1", "property": "relaxed structure and formation energy", "method": {"name": "r²SCAN+rVV10", "program": "dft"}, "notes": ["A learned potential took the relaxation's first steps, and DFT finished it. No distortion of lower symmetry was looked for, except any that an order of spins or orbitals brings, so the crystal may be unstable against one.", "The hull is built from a list of measured and predicted phases of these elements, in the same method. Most of those were relaxed by a learned potential and then loosely by DFT, which in a few left the potential's cell as it was.", "In our tests the cohesive energies of 22 transition metals missed by 0.4 eV per atom on average, and a compound carries its elements' errors in proportion.", "The states at the Fermi level are averaged over about 0.1 eV.", "A label such as K1 counts that element's sites, in the structure's order.", "The formation energy is relative to bcc K, fcc Ag, hcp Cd and Cl₂ molecules.", "Our list of phases has no other structure of this formula, so none was compared."], "caution": "Some of these results are doubtful; see the notes after them.", "structure": {"cell": {"a": 7.168, "c": 8.794}, "sites": [["K", "1a", 0, 0, 0], ["K", "2d", "1/3", "2/3", 0.3367], ["Ag", "2d", "1/3", "2/3", 0.8392], ["Cd", "1b", 0, 0, 0.5], ["Cl", "3e", 0.5, 0, 0], ["Cl", "6i", 0.1676, 0.8324, 0.6695]], "relaxed_in": "r²SCAN+rVV10", "before_relaxation": {"source": "a calculated one from the Alexandria database", "space_group": "P-3m1", "cell": {"a": 7.306, "c": 8.961}, "sites": [["K", "1a", 0, 0, 0], ["K", "2d", "1/3", "2/3", 0.3356], ["Ag", "2d", "1/3", "2/3", 0.839], ["Cd", "1b", 0, 0, 0.5], ["Cl", "3e", 0.5, 0, 0], ["Cl", "6i", 0.1674, 0.8326, 0.6697]]}}, "values": {"formation_energy_eV_per_atom": -1.444, "energy_above_hull_meV_per_atom": 46, "cohesive_energy_eV_per_atom": 2.93, "band_gap_eV": 0.0, "states_at_fermi_level_per_eV_per_atom": 0.21, "unenhanced_sommerfeld_coefficient_mJ_per_K2_per_mol_of_atoms": 0.5, "density_g_per_cm3": 3.24, "volume_Å3_per_atom": 26.08, "magnetic_order": "none", "dimensions_of_bonding": 3, "is_polar": false, "nearest_neighbours_Å": {"Ag–Cl": 2.51, "Cd–Cl": 2.56, "K–Cl": 3.57}, "neighbours": {"K1": "12 Cl (6 at 3.57 and 6 at 3.58 Å) [KCl₁₂ cuboctahedron]", "K2": "12 Cl (9 at 3.58 and 3 at 3.61 Å) [KCl₁₂ cuboctahedron]", "Ag": "6 Cl (3 at 2.51 and 3 at 2.54 Å) [AgCl₆ octahedron]", "Cd": "6 Cl at 2.56 Å [CdCl₆ octahedron]", "Cl1": "2 Ag at 2.51 Å (180° apart) and 4 K (2 at 3.58 and 2 at 3.61 Å)", "Cl2": "1 Ag at 2.54 Å, 1 Cd at 2.56 Å (Ag–Cl–Cd 180°) and 4 K (1 at 3.57 and 3 at 3.58 Å)"}, "lowest_mixture_of_other_formulas": [{"formula": "KAgCl3", "space_group": "Pnma", "share_of_atoms": 0.667, "formation_energy_eV_per_atom": -1.326, "structure_is_from": "Alexandria"}, {"formula": "KCdCl3", "space_group": "Pnma", "share_of_atoms": 0.333, "formation_energy_eV_per_atom": -1.818, "structure_is_from": "the Materials Project"}], "energy_above_that_mixture_meV_per_atom": 46}, "notes_on_the_results": {"notes": ["Through its 6 Cl, Ag shares corners with 3 Ag (Ag–Cl–Ag 180°) and 3 Cd. Through its 6 Cl, Cd shares corners with 6 Ag. That count leaves out K.", "No lower state came from starting with parallel or opposed spins. The first, coarse run had moments, which died in the relaxation.", "Its Fermi level lies about 0.5 eV below a gap of about 2.4 eV, with 2 holes between them for every 15 atoms.", "By the formula's charges, there are holes on its Ag or its anions, which r²SCAN+rVV10 may spread too far. So the real crystal may have moments or a gap, as most other salts with such holes do in our calculations."], "on_the_method": {"known_error": "On compounds with a large volume per atom in our tests, it missed measured formation enthalpies by 0.06 eV per atom and volumes by 1.7% on average. Its competing phases and elements may have used any of our builds. Put on one zero, their energies agreed within 0.13 meV per atom in nine of ten, but about one magnetic run in fifty ended in another state."}}, "run_times": {"relaxation_and_ground_state": ["The learned potential PET-MAD, first guess at the structure, which DFT may not use (15 atoms): 18 s on 4 vCPUs (Intel Xeon).", "r²SCAN+rVV10 single point, 2 runs (15 atoms): 12 s (4×4×4 k-mesh, light settings) and 25 s (36 k-points, spin-polarised) on 4 vCPUs (Intel Xeon).", "r²SCAN+rVV10 single point, 13 runs (spin-polarised, light settings): from 6 s (15 atoms, 4×4×4 k-mesh) to 39 s (30 atoms, 32 k-points) on 16 vCPUs, summing to 3.8 min.", "r²SCAN+rVV10 relaxation, 3 runs (15 atoms): from 17 s (288 k-points, 2 steps) to 30 s (5×5×5 k-mesh, spin-polarised, 5 steps) on 16 vCPUs (Intel Xeon), summing to 76 s.", "r²SCAN+rVV10 single point with band energies (15 atoms, 144 k-points, bands at 74 k-points): 18 s on 16 vCPUs (Intel Xeon).", "Together these used 90 vCPU-minutes."]}}